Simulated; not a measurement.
{"formula": "SrHg2O2Cl2", "space_group": "P2_1/c", "property": "point defect", "of": {"defect": "Cl vacancy", "site": ["Cl", "4e", 0.4572, 0.6024, 0.1137]}, "method": {"name": "HSE06 supercell at one k-point, with the atoms held where r²SCAN left them after a search in PBEsol, and corrected for its size", "program": "VASP 6.6.1, with our DFT code for the band gap and the permittivities, and pydefect 0.10.1 for the correction", "known_error": "Seven anion vacancies' levels were 0.5 eV from measured ones on average."}, "notes": ["The remaining notes are on the crystal's structure and ground state.", "The gap in r²SCAN is typically 20 to 30% too narrow, by our tests."], "caution": "Some of these results are doubtful; see the notes after them.", "structure": {"cell": {"a": 8.297, "b": 7.103, "c": 11.597, "beta": 122.32}, "sites": [["Sr", "4e", 0.1523, 0.1236, 0.3752], ["Hg", "4e", 0.233, 0.5629, 0.6051], ["Hg", "4e", 0.397, 0.6696, 0.3658], ["O", "4e", 0.1522, 0.6827, 0.7288], ["O", "4e", 0.3266, 0.0767, 0.9972], ["Cl", "4e", 0.0924, 0.1777, 0.6273], ["Cl", "4e", 0.4572, 0.6024, 0.1137]], "relaxed_in": "r²SCAN", "starting_structure": "a calculated one from the Materials Project"}, "values": {"host_band_gap_eV": 3.08, "stable_charges": [1, -1], "further_charges_may_be_stable": true, "transition_levels": [{"charges": "+1/-1", "above_valence_band_eV": 2.98, "below_conduction_band_eV": 0.1}]}, "ground_state": {"method": "r²SCAN", "program": "our DFT code", "energy_above_hull_meV_per_atom": 0, "magnetic_order": "none"}, "notes_on_the_results": {"notes": ["Charges from +1 to −1 were calculated, in a supercell of 56 atoms whose images lie 10.9 Å apart. There, at one mean-value k-point, away from Γ, VASP relaxed seven defect structures with PBEsol, and then, with r²SCAN, the best at each charge that the defect held. A relaxation stops, often at its first step in the second functional, once it is predicted to gain under 4 meV more in the first or 8 meV in the second, and that gain is counted. One that runs out of steps may have up to 50 meV left. The size correction (after Kumagai and Oba) uses a static permittivity of 9.7 to 10.9 by axis. Of two sites it is on the one that is lowest at a charge of +1, by 0.18 eV in PBEsol. Its other charges were started only there, and on another site its levels may differ.", "VASP then ran HSE06 on three of the defect's structures and on the perfect cell, with the atoms held. Those are the states that were stable in r²SCAN or might become so, and the hybrid hasn't tested any other charge. The valence-band top is the perfect cell's highest level, moved by r²SCAN's step from its k-point to the true top, and the gap of 3.1 eV is HSE06's by our DFT code. These values leave out spin–orbit coupling, which narrows the ground state's gap by 0.03 eV.", "As the Fermi level rises through the gap, the defect's charge seems to go from +1 to −1. (+1/−1) lies 2.98 eV above the valence-band top and 0.10 eV below the conduction-band bottom. It takes more than one electron at once, but there the charge 0 lies 0.04 eV higher by a hydrogen-like estimate, so near that a negative U isn't shown.", "Counting from the valence-band top, the study from r²SCAN's energies, in the same gap, has (+1/0) at 2.79 eV; (0/−1) at 2.83 eV. That study's energy at a charge of 0 isn't plain r²SCAN's, whose self-interaction tends to spread a carrier. The trapped electron's energy is taken from its orbital, as calculated in the same structure without that carrier. Not all of that study's levels are settled.", "At a charge of +1, its 5 nearest Hg (at first 2.99 to 3.27 Å away) move by under 0.05 Å on average, its 2 nearest Sr (at first 3.02 to 3.18 Å away) move about 0.15 Å outwards, its nearest Cl (at first 3.40 Å away) moves about 0.4 Å inwards, and its 3 nearest O (at first 3.41 to 3.58 Å away) move about 0.05 Å inwards. At a charge of −1, its 5 nearest Hg (at first 2.99 to 3.27 Å away) move by under 0.05 Å on average, its 2 nearest Sr (at first 3.02 to 3.18 Å away) move about 0.2 Å outwards, its nearest Cl (at first 3.40 Å away) moves about 0.3 Å inwards, and its 3 nearest O (at first 3.41 to 3.58 Å away) move about 0.1 Å inwards.", "The study in r²SCAN has these doubts, which the hybrid hasn't tested. A separate search, for the crystal's doping limits, found this defect lower, with a formation energy at the valence-band top of 3.84 eV at a charge of −1, though perhaps on another site. So a stable charge or a level may be missing or wrong here.", "A charge of 0 came out stable in r²SCAN, and here its energy is only an estimate, so the level that skips it may be false.", "The level (+1/−1) lies so near the conduction-band bottom that the charge −1 may not be stable. HSE06 often makes so wide a gap too narrow, by a few tenths of an eV or, in the widest, by over 2 eV, so levels may lie further from one edge or both than is given, and one just inside the true gap may be missed."]}, "run_times": {"this_property": ["Our DFT code, r²SCAN single point (28 atoms, 18 k-points): 21 s on 4 vCPUs (Intel Xeon).", "Our DFT code, HSE06 single point with band energies (28 atoms, 18 k-points, bands at 1 k-point): 3.6 min on 32 vCPUs (Intel Xeon).", "Our DFT code, r²SCAN single point with band energies (28 atoms, 36 k-points, bands at 4 k-points): 13 s on 16 vCPUs (AMD EPYC).", "Our DFT code, r²SCAN DFPT Γ-point phonons, permittivity and Born charges with their ground state (28 atoms, 36 k-points, further k-points of its own for the field's response): 4.4 min on 16 vCPUs (Intel Xeon).", "pydefect, finite-size charge corrections, 15 runs: 2 to 4 s each on 4 vCPUs, summing to 38 s.", "Its runs, timed or not, include those on the perfect crystal, and the semilocal search for the defect's structures."]}}